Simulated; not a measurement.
{"formula": "Zn3Mn2Ta6O20", "space_group": "P1", "property": "electric field gradients and quadrupole couplings", "method": {"name": "r²SCAN+U (U = 1.7 eV on Mn)", "program": "dft", "known_error": "In our tests on 74 crystals, none a known magnet or with a U, 83 quadrupole couplings lay typically 10% from the measured ones, but small ones can be far off, and in four salts with nearly degenerate d orbitals Fe's Mössbauer splittings were mostly 1.6 to 3 times too large."}, "notes": ["The gradients are for atoms at rest. Vzz is the tensor's principal value of largest size. A coupling is the size of eQVzz/h, for the isotope's tabulated quadrupole moment Q (Stone, IAEA, INDC(NDS)-0833, 2021). A site's number counts its element's sites in the structure's order.", "Spin–orbit coupling is left out, which can move the gradients at and beside Ta. In our tests it moved some heavy elements' by next to nothing, and Bi's in Bi₂Se₃ by over half.", "The gradients are those of the magnetic state, whose order, uneven filling of the orbitals or slight distortion can give a site a gradient or an asymmetry that the structure's symmetry forbids. Where it makes a site's atoms differ, the largest is given. An NQR line leaves out the hyperfine field of that order, which would split it.", "The remaining notes are on the crystal's structure and ground state.", "In our tests on oxides of divalent Mn or Ni, the gap in r²SCAN with a U was mostly too narrow, by up to 1.8 eV.", "r²SCAN+U can choose the wrong magnetic order, or give one to a crystal that really has none."], "caution": "Some of these results are doubtful; see the notes after them.", "structure": {"cell": {"a": 7.141, "b": 7.206, "c": 7.654, "alpha": 75.65, "beta": 76.04, "gamma": 85.97}, "sites": [["Zn", "1a", 0, 0, 0], ["Zn", "1a", 0.2492, 0.7623, 0.7528], ["Zn", "1a", 0.7118, 0.2996, 0.7733], ["Mn", "1a", 0.1231, 0.6484, 0.246], ["Mn", "1a", 0.5971, 0.1736, 0.2454], ["Ta", "1a", 0.0724, 0.131, 0.3859], ["Ta", "1a", 0.2538, 0.3216, 0.6322], ["Ta", "1a", 0.4363, 0.9669, 0.0034], ["Ta", "1a", 0.5779, 0.6194, 0.3914], ["Ta", "1a", 0.7721, 0.8178, 0.6222], ["Ta", "1a", 0.9139, 0.4864, 0.0053], ["O", "1a", 0.0457, 0.8799, 0.5973], ["O", "1a", 0.0541, 0.371, 0.2066], ["O", "1a", 0.1551, 0.482, 0.8056], ["O", "1a", 0.1653, 0.9814, 0.1994], ["O", "1a", 0.2568, 0.0838, 0.8165], ["O", "1a", 0.3007, 0.5655, 0.426], ["O", "1a", 0.3247, 0.1761, 0.4256], ["O", "1a", 0.3334, 0.7333, 0.9899], ["O", "1a", 0.485, 0.2229, 1.0012], ["O", "1a", 0.5109, 0.7732, 0.5891], ["O", "1a", 0.5372, 0.3761, 0.5964], ["O", "1a", 0.5547, 0.8615, 0.2101], ["O", "1a", 0.6627, 0.9674, 0.802], ["O", "1a", 0.675, 0.4723, 0.2071], ["O", "1a", 0.7759, 0.5745, 0.8033], ["O", "1a", 0.8012, 0.0619, 0.4176], ["O", "1a", 0.8352, 0.6708, 0.4194], ["O", "1a", 0.8537, 0.2237, 1.0002], ["O", "1a", 0.9602, 0.74, 0.013], ["O", "1a", 0.9974, 0.2764, 0.5966]], "relaxed_in": "r²SCAN+U (U = 1.7 eV on Mn)", "starting_structure": "a calculated one from the Materials Project"}, "values": {"sites": {"Zn1": {"Vzz_1e21_V_per_m2": -9.76, "asymmetry": 0.74, "isotope": "67Zn", "quadrupole_coupling_size_MHz": 28.8, "highest_NQR_line_MHz": 7.95}, "Zn2": {"Vzz_1e21_V_per_m2": 4.87, "asymmetry": 0.61, "isotope": "67Zn", "quadrupole_coupling_size_MHz": 14.4, "highest_NQR_line_MHz": 4.05}, "Zn3": {"Vzz_1e21_V_per_m2": 5.17, "asymmetry": 0.27, "isotope": "67Zn", "quadrupole_coupling_size_MHz": 15.2, "highest_NQR_line_MHz": 4.51}, "Mn1": {"Vzz_1e21_V_per_m2": 3.91, "asymmetry": 0.18, "Vzz_axis": "at 85° to its shortest bond (to O)", "isotope": "55Mn", "quadrupole_coupling_size_MHz": 31.2, "highest_NQR_line_MHz": 9.3}, "Mn2": {"Vzz_1e21_V_per_m2": 3.66, "asymmetry": 0.17, "Vzz_axis": "along b", "isotope": "55Mn", "quadrupole_coupling_size_MHz": 29.2, "highest_NQR_line_MHz": 8.72}, "Ta1": {"Vzz_1e21_V_per_m2": -13.7, "asymmetry": 0.24, "isotope": "181Ta", "quadrupole_coupling_size_MHz": 1054, "highest_NQR_line_MHz": 225}, "Ta2": {"Vzz_1e21_V_per_m2": -8.86, "asymmetry": 0.14, "isotope": "181Ta", "quadrupole_coupling_size_MHz": 679, "highest_NQR_line_MHz": 145}, "Ta3": {"Vzz_1e21_V_per_m2": -56.2, "asymmetry": 0.13, "isotope": "181Ta", "quadrupole_coupling_size_MHz": 4306, "highest_NQR_line_MHz": 921}, "Ta4": {"Vzz_1e21_V_per_m2": 6.52, "asymmetry": 0.47, "isotope": "181Ta", "quadrupole_coupling_size_MHz": 500, "highest_NQR_line_MHz": 105}, "Ta5": {"Vzz_1e21_V_per_m2": -5.44, "asymmetry": 0.82, "isotope": "181Ta", "quadrupole_coupling_size_MHz": 417, "highest_NQR_line_MHz": 82.9}, "Ta6": {"Vzz_1e21_V_per_m2": -21.2, "asymmetry": 0.64, "isotope": "181Ta", "quadrupole_coupling_size_MHz": 1622, "highest_NQR_line_MHz": 333}, "O1": {"Vzz_1e21_V_per_m2": 3.68, "asymmetry": 0.44, "isotope": "17O", "quadrupole_coupling_size_MHz": 2.28, "highest_NQR_line_MHz": 0.659}, "O2": {"Vzz_1e21_V_per_m2": -2.34, "asymmetry": 0.51, "isotope": "17O", "quadrupole_coupling_size_MHz": 1.45, "highest_NQR_line_MHz": 0.415}, "O3": {"Vzz_1e21_V_per_m2": -2.86, "asymmetry": 0.28, "isotope": "17O", "quadrupole_coupling_size_MHz": 1.77, "highest_NQR_line_MHz": 0.523}, "O4": {"Vzz_1e21_V_per_m2": -2.04, "asymmetry": 0.45, "isotope": "17O", "quadrupole_coupling_size_MHz": 1.26, "highest_NQR_line_MHz": 0.365}, "O5": {"Vzz_1e21_V_per_m2": -2.54, "asymmetry": 0.83, "isotope": "17O", "quadrupole_coupling_size_MHz": 1.57, "highest_NQR_line_MHz": 0.427}, "O6": {"Vzz_1e21_V_per_m2": 2.17, "asymmetry": 0.95, "isotope": "17O", "quadrupole_coupling_size_MHz": 1.35, "highest_NQR_line_MHz": 0.359}, "O7": {"Vzz_1e21_V_per_m2": -2.52, "asymmetry": 0.87, "isotope": "17O", "quadrupole_coupling_size_MHz": 1.56, "highest_NQR_line_MHz": 0.421}, "O8": {"Vzz_1e21_V_per_m2": 4.87, "asymmetry": 0.37, "isotope": "17O", "quadrupole_coupling_size_MHz": 3.01, "highest_NQR_line_MHz": 0.881}, "O9": {"Vzz_1e21_V_per_m2": -5.18, "asymmetry": 0.76, "isotope": "17O", "quadrupole_coupling_size_MHz": 3.2, "highest_NQR_line_MHz": 0.882}, "O10": {"Vzz_1e21_V_per_m2": 3.66, "asymmetry": 0.6, "isotope": "17O", "quadrupole_coupling_size_MHz": 2.27, "highest_NQR_line_MHz": 0.642}, "O11": {"Vzz_1e21_V_per_m2": 3.48, "asymmetry": 0.76, "isotope": "17O", "quadrupole_coupling_size_MHz": 2.16, "highest_NQR_line_MHz": 0.593}, "O12": {"Vzz_1e21_V_per_m2": 1.48, "asymmetry": 0.8, "isotope": "17O", "quadrupole_coupling_size_MHz": 0.915, "highest_NQR_line_MHz": 0.25}, "O13": {"Vzz_1e21_V_per_m2": 1.11, "asymmetry": 0.39, "isotope": "17O", "quadrupole_coupling_size_MHz": 0.685, "highest_NQR_line_MHz": 0.2}, "O14": {"Vzz_1e21_V_per_m2": -1.6, "asymmetry": 0.36, "isotope": "17O", "quadrupole_coupling_size_MHz": 0.99, "highest_NQR_line_MHz": 0.29}, "O15": {"Vzz_1e21_V_per_m2": -2.06, "asymmetry": 0.38, "isotope": "17O", "quadrupole_coupling_size_MHz": 1.28, "highest_NQR_line_MHz": 0.373}, "O16": {"Vzz_1e21_V_per_m2": 2.57, "asymmetry": 0.73, "isotope": "17O", "quadrupole_coupling_size_MHz": 1.59, "highest_NQR_line_MHz": 0.439}, "O17": {"Vzz_1e21_V_per_m2": 2.2, "asymmetry": 0.69, "isotope": "17O", "quadrupole_coupling_size_MHz": 1.36, "highest_NQR_line_MHz": 0.38}, "O18": {"Vzz_1e21_V_per_m2": 3.94, "asymmetry": 0.74, "isotope": "17O", "quadrupole_coupling_size_MHz": 2.44, "highest_NQR_line_MHz": 0.674}, "O19": {"Vzz_1e21_V_per_m2": 3.04, "asymmetry": 0.8, "isotope": "17O", "quadrupole_coupling_size_MHz": 1.88, "highest_NQR_line_MHz": 0.515}, "O20": {"Vzz_1e21_V_per_m2": 3.01, "asymmetry": 0.64, "isotope": "17O", "quadrupole_coupling_size_MHz": 1.86, "highest_NQR_line_MHz": 0.523}}}, "ground_state": {"method": "r²SCAN+U", "program": "dft", "energy_above_hull_meV_per_atom": 52, "magnetic_order": "ferrimagnetic"}, "notes_on_the_results": {"notes": ["By Löwdin's projections, Mn1's d orbitals hold 5.21 electrons, and dxy + dx²−y² − (dxz + dyz)/2 − dz² is +0.02, with z along the axis of Vzz; Mn2's d orbitals hold 5.20 electrons, and dxy + dx²−y² − (dxz + dyz)/2 − dz² is +0.02, with z along the axis of Vzz. These counts move charge from anions to cations, so they compare only between sites with like neighbours, and to about 0.03 electron. A positive imbalance makes Vzz more positive, but uneven p orbitals, which aren't counted, often outweigh it.", "Where the asymmetry is near 1, Vzz's sign and axis say little.", "The remaining notes are on the crystal's structure and ground state.", "Its opposed Mn moments are equal, as in an antiferromagnet, and it counts as ferrimagnetic only because no symmetry relates their sites."]}, "run_times": {"this_property": ["r²SCAN+U single point with electric field gradients (31 atoms, 120 k-points, spin-polarised): 2.1 min on 16 vCPUs (AMD EPYC).", "r²SCAN+U single point (31 atoms, 120 k-points, spin-polarised): 2.8 min on 16 vCPUs (AMD EPYC).", "Together these used 78 vCPU-minutes."]}}